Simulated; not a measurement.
{"formula": "HfTiZn6", "space_group": "P4/mmm", "property": "relaxed structure and formation energy", "method": {"name": "r²SCAN", "program": "dft", "known_error": "On alloys and other crystals with few anions or none in our tests, it missed measured formation enthalpies by 0.05 eV per atom and volumes by 1.5% on average. Its competing phases and elements may have used one too. Put on one zero, their energies agreed within 0.13 meV per atom in nine of ten, but about one magnetic run in fifty ended in another state."}, "notes": ["A learned potential took the relaxation's first steps, and DFT finished it. No distortion of lower symmetry was looked for, except any that an order of spins or orbitals brings, so the crystal may be unstable against one.", "The values with spin–orbit coupling rest on a further run, with no atom moved and the spins started along c. All the others leave it out.", "The hull is built from a list of measured and predicted phases of these elements, in the same method. Most of those were relaxed by a learned potential and then loosely by DFT, which in a few left the potential's cell as it was.", "In our tests the cohesive energies of 22 transition metals missed by 0.4 eV per atom on average, and a compound carries its elements' errors in proportion.", "The states at the Fermi level are averaged over about 0.1 eV.", "A label such as Zn1 counts that element's sites, in the structure's order.", "The formation energy is relative to hcp Hf, ω-Ti (lower in r²SCAN than its usual form) and hcp Zn.", "Our list of phases has no other structure of this formula, so none was compared.", "r²SCAN can give a metal moments that are too large, or that the real one lacks, and can choose the wrong order."], "values": {"formation_energy_eV_per_atom": -0.216, "energy_above_hull_meV_per_atom": 27, "cohesive_energy_eV_per_atom": 2.7, "band_gap_eV": 0.0, "states_at_fermi_level_per_eV_per_atom": 0.58, "unenhanced_sommerfeld_coefficient_mJ_per_K2_per_mol_of_atoms": 1.36, "density_g_per_cm3": 8.39, "volume_Å3_per_atom": 15.3, "magnetic_order": "antiferromagnetic", "kind_of_order_is_decided_in_this_method": true, "net_moment_μB_per_formula_unit": 0.0, "formation_energy_with_spin_orbit_eV_per_atom": -0.216, "band_gap_with_spin_orbit_eV": 0.0, "states_at_fermi_level_with_spin_orbit_per_eV_per_atom": 0.58, "dimensions_of_bonding": 3, "is_polar": false, "nearest_neighbours_Å": {"Ti–Zn": 2.73, "Zn–Zn": 2.73, "Hf–Zn": 2.8}, "neighbours": {"Hf": "12 Zn (4 at 2.80 and 8 at 2.83 Å) [cuboctahedron]", "Ti": "12 Zn (8 at 2.73 and 4 at 2.80 Å) [cuboctahedron]", "Zn1": "4 Hf at 2.80 Å and 8 Zn at 2.83 Å [cuboctahedron]", "Zn2": "8 Zn at 2.73 Å and 4 Ti at 2.80 Å [cuboctahedron]", "Zn3": "2 Ti at 2.73 Å, 8 Zn (2 at 2.73, 4 at 2.80 and 2 at 2.83 Å) and 2 Hf at 2.83 Å [cuboctahedron]"}, "shortest_distances_of_other_pairs_Å": {"Hf–Ti": 3.9, "Hf–Hf": 3.96, "Ti–Ti": 3.96}, "lowest_mixture_of_other_formulas": [{"formula": "Hf6Zn23", "space_group": "Fm-3m", "share_of_atoms": 0.579, "formation_energy_eV_per_atom": -0.219, "structure_is_from": "Alexandria"}, {"formula": "TiZn2", "space_group": "P6_3/mmc", "share_of_atoms": 0.375, "formation_energy_eV_per_atom": -0.29, "structure_is_from": "the Materials Project"}, {"formula": "Hf5Zn39", "space_group": "C2/m", "share_of_atoms": 0.046, "formation_energy_eV_per_atom": -0.155, "structure_is_by_analogy": true}], "energy_above_that_mixture_meV_per_atom": 27}, "structure": {"cell": {"a": 3.959, "c": 7.809}, "sites": [["Hf", "1a", 0, 0, 0], ["Ti", "1b", 0, 0, 0.5], ["Zn", "1c", 0.5, 0.5, 0], ["Zn", "1d", 0.5, 0.5, 0.5], ["Zn", "4i", 0, 0.5, 0.2587]], "relaxed_in": "r²SCAN", "before_relaxation": {"source": "a calculated one from the Alexandria database", "space_group": "P4/mmm", "cell": {"a": 4.096, "c": 7.525}, "sites": [["Hf", "1a", 0, 0, 0], ["Ti", "1b", 0, 0, 0.5], ["Zn", "1c", 0.5, 0.5, 0], ["Zn", "1d", 0.5, 0.5, 0.5], ["Zn", "4i", 0, 0.5, 0.2595]]}}, "notes_on_the_results": {"notes": ["The relaxed crystal is itself among the listed phases, one from Alexandria."]}, "run_times": {"relaxation_and_ground_state": ["The learned potential PET-MAD, first guess at the structure, which DFT may not use (8 atoms): 16 s on 4 vCPUs (Intel Xeon).", "r²SCAN single point, 16 runs: from 11 s (8 atoms, 294 k-points, light settings) to 45 s (8 atoms, 810 k-points, spin-polarised) on 4 vCPUs (AMD EPYC), summing to 6.7 min.", "r²SCAN single point, 3 runs (16 atoms, spin-polarised): from 13 s (392 k-points) to 34 s (192 k-points, light settings) on 16 vCPUs (AMD EPYC), summing to 61 s.", "r²SCAN relaxation (8 atoms, 294 k-points, spin-polarised, 5 steps): 12 s on 16 vCPUs (AMD EPYC).", "r²SCAN relaxation (8 atoms, 294 k-points, 6 steps): 16 s on 4 vCPUs (AMD EPYC).", "r²SCAN single point with band energies (16 atoms, 392 k-points, bands at 100 k-points, spin-polarised): 28 s on 16 vCPUs (AMD EPYC).", "r²SCAN single point with density of states (16 atoms, 72 k-points, 576-point k-mesh for the density of states, spin-polarised): 14 s on 16 vCPUs (AMD EPYC).", "r²SCAN+SOC single point with density of states (16 atoms, 72 k-points, 576-point k-mesh for the density of states): 5.9 min on 16 vCPUs (Intel Xeon).", "Together these used 2.6 vCPU-hours."]}}